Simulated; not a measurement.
{"formula": "AcScNpO6", "space_group": "P-31c", "property": "magnetic ordering temperature, exchange couplings and magnons", "method": {"name": "r²SCAN+U (U = 1 eV on Np) fit to collinear orders' energies, with a classical Monte Carlo", "program": "The DFT code and UppASD 6.0.2", "known_error": "Our tests had too few crystals with such spins to give its error."}, "notes": ["These values belong to the calculated collinear order, which may well not be the real one, and another order would have others.", "The couplings are from the energies of collinear orders, with the relaxed crystal held. 10 runs were made, in cells of up to 36 atoms. The k-meshes have 16 to 48 points.", "The Curie–Weiss temperature is much rougher than an ordering temperature, and can have the wrong sign where couplings compete.", "With the same couplings, quantum spins S would have mean-field and Curie–Weiss temperatures (S + 1)/S times as large as these classical ones.", "With a U the couplings and magnons may still be too strong. Classical spins order too low, which can hide that in the temperature.", "The remaining notes are on the crystal's structure and ground state.", "The ground state's moments on neptunium are the spins alone, without the orbital moments that spin–orbit coupling brings. The real moments on neptunium, and their order, may be quite different, or they may vanish.", "With spin–orbit coupling a gap in r²SCAN+U is usually too narrow, so it needn't be nearer the real one than the gap without.", "r²SCAN+U can choose the wrong magnetic order, or give one to a crystal that really has none."], "caution": "Some of these results are doubtful; see the notes after them.", "values": {"curie_temperature_K": null}, "structure": {"cell": {"a": 5.568, "c": 10.53}, "sites": [["Sc", "2c", "1/3", "2/3", 0.25], ["Ac", "2b", 0, 0, 0], ["Np", "2d", "2/3", "1/3", 0.25], ["O", "12i", 0.0065, 0.3704, 0.6445]], "relaxed_in": "r²SCAN+U (U = 1 eV on Np)", "starting_structure": "a calculated one from the Alexandria database"}, "ground_state": {"method": "r²SCAN+U", "program": "dft", "energy_above_hull_meV_per_atom": 0, "magnetic_order": "ferromagnetic", "kind_of_order_is_decided_in_this_method": false}, "notes_on_the_results": {"notes": ["Because of the f moments of Np, none of the figures below is given as a value.", "They are fitted to E = −Σ J e·e over pairs of unit vectors, so a positive J favours parallel spins. There are 3 couplings, out to 8.3 Å, which take in those of longer bonds. The fit misses the energies by 0.00 meV per spin, where those energies span 0.23 meV per spin. The spins are Np 1.0 μB, by the orders' net moments. Spin–orbit coupling is left out, and the functional describes the f moments of Np badly, so what follows may be far from the truth.", "The chief couplings in meV, each with the first atom's number of such neighbours: Np–Np +0.04 (6 at 5.57 Å), +0.02 (6 at 6.17 Å), −0.02 (6 at 8.31 Å).", "All of one atom's couplings add up to: Np +0.23 meV.", "In the model this order is stable against every small turn, so no spiral, canting or other order lies lower.", "In a classical Monte Carlo (UppASD) it orders at 0.48 K, against 0.89 K in mean field. The order's stiffness depends on distant couplings, which stand in for all longer ones, so the Monte Carlo's figure is rough. Couplings that oppose this order cancel 33% of those that favour it. The Monte Carlo's figure is sensitive to errors in that share. The Curie–Weiss temperature is +0.89 K for these classical spins.", "Magnons, by UppASD's linear spin-wave theory without anisotropy: their band is 0.91 meV wide, and the stiffness D of ħω = Dq² is 0.68 meV Å², the geometric mean of three principal values that run from 0.10 to 1.8. That is an exchange stiffness A of 0.00 pJ/m. But the long waves depend too much on distant couplings for that to be given as a value.", "The remaining notes are on the crystal's structure and ground state.", "The magnetic order is undecided, since the lowest states are too close to rank with confidence.", "The gap depends on the order: in r²SCAN+U and on the same k-points, another state, with opposed spins and no net moment, has a gap that is 0.10 eV wider."]}, "run_times": {"this_property": ["r²SCAN+U single point, 2 runs (18 atoms, 48 k-points, spin-polarised): 49 to 82 s each on 4 vCPUs (Intel Xeon).", "r²SCAN+U single point, 8 runs (36 atoms, spin-polarised): from 24 s to 51 s (both of those: 16 k-points) on 16 vCPUs, summing to 5.7 min.", "UppASD, classical Heisenberg Monte Carlo temperature scan with the model's ground state and spin waves (2 spins and 18 couplings per cell, supercells of some thousands of spins): 30 s on 16 vCPUs (AMD EPYC).", "Together these used 1.8 vCPU-hours."]}}